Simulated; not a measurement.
{"series": "Cu in place of Ta at the grain boundaries of TaN (WC type)", "what_changes": "the boundary", "about": "These values are gathered from the members' own records, and the series may have further members that aren't given here. A pair of members is compared in the methods that have both. The methods disagree on it if two put it in opposite orders, each by more than any stated margin, and it's otherwise too close to tell if one is within that margin. Signs are counted likewise. A percentage is null where the mean size is within the margin. Agreement between methods doesn't show that they're right.", "quantities": [{"quantity": "segregation energy, in eV: the guest's lowest form at the boundary less its lowest in the bulk, so negative where it's bound", "methods_and_checks": ["r²SCAN relaxations, from a learned potential's search, with the other methods as single points on those structures, scaled to their own lattices. They're at 0 K, with one guest in a small periodic cell. A guest is kept to its named sort of site, in the bulk too, though it may prefer another. In our tests on 6 cases in conducting compounds, twice the area moved the lowest segregation energy by 0.03 eV on average (3% of the mean size, and at most 0.05 eV), and the change in the work of separation by 0.02 eV on average (2% of the mean size, and at most 0.03 eV). Harder searches on other potentials found a form over 0.05 eV lower, in the bulk or at the boundary, in 1 of 20 random cases, and on the faces in 1 of 20. The wider cells were of NiAl, RuAl and TiN, the searches were in those, ZrN and TaN, and neither had a silicide or an antisite. Too few measurements could be compared to pass or fail our segregation energies in conducting compounds. Against the only one, a loosely measured free energy in NiAl, r²SCAN bound the guest too strongly, by 438% of the measured size."], "members": [{"member": "(10-12) twin boundary", "r²SCAN": -1.9, "PBEsol": -1.5, "RPBE": -1.71}, {"member": "(11-21) twin boundary", "r²SCAN": -1.5, "PBEsol": -1.46, "RPBE": -1.4}, {"member": "(11-22) twin boundary", "r²SCAN": -2.21, "PBEsol": -2.03, "RPBE": -2.1}], "agreement": {"margin": 0.05, "all methods": {"on_each_member's_sign": {"agree": 3, "disagree": 0}, "on_each_pair's_order": {"agree": 2, "disagree": 0, "too_close_to_tell": 1}}, "PBEsol against r²SCAN": {"on_each_member's_sign": {"agree": 3, "disagree": 0}, "on_each_pair's_order": {"agree": 2, "disagree": 0, "too_close_to_tell": 1}, "mean_difference": 0.207, "mean_absolute_difference_as_percent_of_the_mean_size": 11.1, "mean_absolute_difference_in_changes_between_members_as_percent_of_their_mean_size": 50.7}, "RPBE against r²SCAN": {"on_each_member's_sign": {"agree": 3, "disagree": 0}, "on_each_pair's_order": {"agree": 3, "disagree": 0}, "mean_difference": 0.133, "mean_absolute_difference_as_percent_of_the_mean_size": 7.1, "mean_absolute_difference_in_changes_between_members_as_percent_of_their_mean_size": 12.7}}}, {"quantity": "change in the ideal work of separation, in eV for each guest, when the boundary is parted into two free faces, with the guest in its lowest form on or just under either face", "methods_and_checks": ["r²SCAN relaxations, from a learned potential's search, with the other methods as single points on those structures, scaled to their own lattices. They're at 0 K, with one guest in a small periodic cell. A guest is kept to its named sort of site, in the bulk too, though it may prefer another. In our tests on 6 cases in conducting compounds, twice the area moved the lowest segregation energy by 0.03 eV on average (3% of the mean size, and at most 0.05 eV), and the change in the work of separation by 0.02 eV on average (2% of the mean size, and at most 0.03 eV). Harder searches on other potentials found a form over 0.05 eV lower, in the bulk or at the boundary, in 1 of 20 random cases, and on the faces in 1 of 20. The wider cells were of NiAl, RuAl and TiN, the searches were in those, ZrN and TaN, and neither had a silicide or an antisite. Too few measurements could be compared to pass or fail our changes to cohesion in conducting compounds. r²SCAN had the right sign for 0 of 2 guests that mechanical tests find to strengthen NiAl's boundaries, or for 2 of 2 with the guest left where the cut finds it. No other compound was checked."], "members": [{"member": "(10-12) twin boundary", "note": "In r²SCAN, PBEsol and RPBE, on the faces, the cell without the guest is magnetic, and the guest can change its moments.", "r²SCAN": -1.28, "PBEsol": -1.68, "RPBE": -1.29}, {"member": "(11-21) twin boundary", "note": "In r²SCAN, on the faces, the cell without the guest is magnetic, which may be an artefact. ", "r²SCAN": -3.14, "PBEsol": -2.96, "RPBE": -3.05}, {"member": "(11-22) twin boundary", "note": "In r²SCAN, on the faces, the final single point has forces of up to 0.28 eV/Å, so the form may lie somewhat lower. In r²SCAN, on the faces, the cell without the guest is magnetic, which may be an artefact.", "r²SCAN": -0.94, "PBEsol": -0.92, "RPBE": -0.83}], "agreement": {"margin": 0.05, "all methods": {"on_each_member's_sign": {"agree": 3, "disagree": 0}, "on_each_pair's_order": {"agree": 3, "disagree": 0}}, "PBEsol against r²SCAN": {"on_each_member's_sign": {"agree": 3, "disagree": 0}, "on_each_pair's_order": {"agree": 3, "disagree": 0}, "mean_difference": -0.0667, "mean_absolute_difference_as_percent_of_the_mean_size": 11.2, "mean_absolute_difference_in_changes_between_members_as_percent_of_their_mean_size": 26.4}, "RPBE against r²SCAN": {"on_each_member's_sign": {"agree": 3, "disagree": 0}, "on_each_pair's_order": {"agree": 3, "disagree": 0}, "mean_difference": 0.0633, "mean_absolute_difference_as_percent_of_the_mean_size": 3.9, "mean_absolute_difference_in_changes_between_members_as_percent_of_their_mean_size": 5.5}}}]}